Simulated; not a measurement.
{"formula": "Sr6N3H2Cl", "space_group": "P-3m1", "property": "refractive index and optical absorption", "method": {"name": "r²SCAN by independent particles, moved to HSE06's gap, without excitons, local fields, phonons or spin–orbit coupling", "program": "dft", "known_error": "In our tests on 54 crystals with direct gaps over 1.2 eV, it missed the refractive index measured below the gap by 3% on average, while Abbe numbers were about a quarter too high, and absorption near the edge was often only half the measured."}, "notes": ["The onsets share the error of HSE06's gap. In our tests on 150 semiconductors to which it gave 1 to 4 eV, HSE06 missed the measured gap by 0.3 eV on average, and was up to about 1 eV too narrow in ionic ones.", "The remaining notes are on the crystal's structure and ground state.", "The gap in r²SCAN is typically 20 to 30% too narrow, by our tests."], "values": {"refractive_index_at_long_wavelengths": 2.15, "electronic_permittivity": 4.61, "refractive_index_at_589_nm": 2.3, "refractive_index_at_589_nm_by_polarisation": {"across c": 2.28, "along c": 2.34}, "birefringence_at_long_wavelengths": 0.04, "birefringence_at_589_nm": 0.066, "abbe_number": 8.4, "onset_of_direct_absorption_at_1_per_μm_eV": 2.89, "onset_above_band_gap_eV": 0.08, "onset_of_direct_absorption_at_10_per_μm_eV": 3.26, "direct_absorption_at_589_nm_per_μm": 0, "efficiency_of_an_ideal_solar_cell_0.5_μm_thick_by_direct_absorption_percent": 5.8}, "structure": {"cell": {"a": 3.835, "c": 19.656}, "sites": [["Sr", "2c", 0, 0, 0.2507], ["Sr", "2d", "1/3", "2/3", 0.0688], ["Sr", "2d", "1/3", "2/3", 0.6117], ["N", "1a", 0, 0, 0], ["N", "2d", "1/3", "2/3", 0.3197], ["H", "2d", "1/3", "2/3", 0.8402], ["Cl", "1b", 0, 0, 0.5]], "relaxed_in": "r²SCAN", "starting_structure": "a calculated one, made by putting other elements into a structure from the Materials Project or the Crystallography Open Database and relaxing it with the learned potential PET-OMat"}, "ground_state": {"method": "r²SCAN", "program": "dft", "energy_above_hull_meV_per_atom": 2, "magnetic_order": "none"}, "notes_on_the_results": {"notes": ["Every transition is moved up by 0.62 eV, which makes the least direct gap 2.81 eV, as in HSE06. That is also its band gap.", "The transition across r²SCAN's least direct gap, at M, is forbidden or nearly so: its Kane energy 2|p|²/m is under 0.01 eV. The first transition at that point whose mean Kane energy is 1 eV or more lies 0.83 eV higher.", "The polarisations' onsets lie close together: their spread, from where one reaches 1 per μm to where all do, is 0.02 eV.", "Up to 10 eV, the mean ε₂, smoothed by 0.1 eV, has peaks of 6.4 at 3.9 eV, 4.5 at 6.1 eV and 3.5 at 8.5 eV.", "Sunlight (AM1.5G) offers 3.0 mA/cm² above the band gap of 2.81 eV, of which a film 500 nm thick on a mirror, with no reflection at its front, absorbs 2.5. With only the radiative loss of a perfect absorber with that gap, a film's efficiency would be 5.8%."]}, "run_times": {"this_property": ["HSE06 single point with band energies (12 atoms, 36 k-points, bands at 4 k-points): 17 s on 16 vCPUs (AMD EPYC).", "r²SCAN single point with independent-particle optics (12 atoms, 144 k-points, 120 bands, k·p interpolation between the k-points): 57 s on 4 vCPUs (AMD EPYC).", "r²SCAN single point with independent-particle optics (12 atoms, 144 k-points, 1 k-point for the optics, 50 empty bands): 22 s on 4 vCPUs (AMD EPYC).", "Together these used 9.8 vCPU-minutes."]}}